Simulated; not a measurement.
{"film": "amorphous In–Ga–Zn oxide (In:Ga:Zn = 2:1:3)", "defect": "one added O", "method": "Plane-wave PAW DFT in our DFT code, at the one k-point (¼, ¼, ¼) and at the film's own fixed lattice. r²SCAN found the structures, with the middle of a smooth cutoff at 330 eV in the searches and then at 540 eV. HSE06, DD-PBE0 and HISS are single points at those structures, at 510 eV. DD-PBE0 has 1/ε∞ = 0.26 of exact exchange, by the film's calculated ε∞, and HISS is a double range-separated hybrid. An even number of electrons was relaxed without spin, and then tested for a lower magnetic state in r²SCAN, but in the hybrids only at a peroxide's saddles with a narrow gap. \"HSE06, relaxed\" is no single point, but has each structure converged again in HSE06. At each charge DFT relaxed starting structures about the site. Where a first round of those gave a form of the wanted sort, with an even number of electrons, a learned potential proposed more. The lowest form of that sort was taken, which needn't be the lowest in the cell. Where hops were searched, it then settled, step by step, into any lower minimum that it reaches with its charge kept, either over less than 0.2 eV or, if that minimum is no hop away, by a way no higher than its lowest hop. The film wasn't annealed about it. At −2 the added O is an oxide ion like the rest, and is taken to be the one that is left over when all O are matched to the perfect film's sites by the least movement. At 0 two O are bonded, as a peroxide. The first starts lay within about 3.5 Å of the chosen O, and were followed wherever they relaxed to. The charge −1, which has one hole within 4.2 Å of the added O, was searched from their forms. A single hole counts as trapped if two atoms have at least 0.45 of its spin in r²SCAN, by Hirshfeld's moments. r²SCAN tends to spread a hole, and to distort the film too little about it. It may find none where a hybrid would, and the hybrids' single points may bind one too weakly. That, or a missed form, would make the correlation energy U too low. So a hole was also relaxed in HSE06 directly, with the metals pushed back from one O near the defect, and the spin set there. It began from r²SCAN's lowest minimum, or from the form with no hole, and r²SCAN's starts may include its result. In \"HSE06, relaxed\", levels and comparisons between sites take the lower of the two forms, unless that hole went over 4.2 Å away. Where it's over 0.1 eV the lower, those comparisons leave out the other methods' values that involve this charge, as a film's means always do. They leave out those values in every method where HSE06's hole didn't stay at the defect, and r²SCAN's lies over 0.2 eV above one that spread or went elsewhere. A formation energy has the Fermi level at the same method's conduction edge, counts O from ½O₂ at rest, and has Kumagai and Oba's correction for a charge's images. A level (q/q′) is the Fermi level at which those charges' lowest forms tie. Unless they say otherwise, levels are counted from the same method's conduction edge in the perfect cell, with its atoms at rest, so a positive one is in the band. The valence edge is that cell's highest filled level, and a level under it means that the holes would rather be in the band. Two charges' forms may lie at different places, and what is calculated from both then includes the energy of that move. A site that has no such form, as one that traps nothing, has no value. Two sites that lead to one form count once. Each quantity is over the sites that have it in all the methods shown, if there are at least four, and a method that lacks over a fifth of its sites isn't shown. Any groups are by the metals about the defect's anion, or for a level or a filling about the O that was taken out.", "film's_making": "The film is modelled by 7 cubic, periodic and stoichiometric cells of 162 atoms, with no surface and no hydrogen of their own. A learned potential cooled each from a melt, at 10 K/ps from 1,900 to 700 K, at no pressure. 3 more of this film's cells were dropped for beginning to crystallise. r²SCAN relaxed the cells to zero pressure, though a cube keeps a shear stress of about 1 GPa, and aged them: it put a vacancy (neutral, and +2) or a proton at each O, or a hydride beside each metal atom, relaxed, undid that and relaxed again, and kept any form that was over 0.04 eV lower with no O–O or metal–metal bond. A wider search can still find lower ones. A sputtered or ALD film isn't made so, and its structure may differ.", "known_errors": {"levels": "At 30 sites of ten such defects in three compositions, r²SCAN's search was repeated with up to twice the starts and other random shakes. Of their 55 forms, 51 kept their energy within 0.05 eV. The other four differed by 0.3 to 0.5 eV (20 to 35% of r²SCAN's mean gap), two each way, so a search can miss a lower form. In cells four times as large, relaxed again in r²SCAN at the lower cutoff and with no new search, 55 formation energies moved by 0.13 eV, and 39 levels by 0.12 (root mean squares; both about 9% of that gap). Those of charged added O, of two holes and of two trapped electrons moved by up to 0.5. At the same structures, 16 r²SCAN levels differed in VASP by 0.04 eV, and 47 formation energies by 0.08 (root mean squares; 3 and 6% of that gap). From each method's conduction edge, 27 two-electron levels of added O, and of N, F or Cl in an O's place, lay on average 0.60 eV higher in r²SCAN than in the RPA with G₀W₀'s edge, and 0.42 higher in HSE06 (20 and 14% of G₀W₀'s gap). DD-PBE0's and HISS's differed from the RPA's by 2 and 4% of it (root mean squares)."}, "lab_check": {"levels": "No energy or level of this defect in an amorphous film was compared with a measurement, so those and their trends with composition are unchecked. We found no sound measured energy of a peroxide of In, Ga or Zn. In crystals, the enthalpies of making Li₂O₂, SrO₂ and BaO₂ from their metals' oxides and O₂ were compared with measured ones, at 298 K and with r²SCAN's harmonic modes. HSE06's were too high by 0.29 eV for each added O (a root mean square; 49% of their size), which misses our bar of 0.2 eV, DD-PBE0's by 49%, HISS's by 41% and r²SCAN's by 27%. HSE06's changes between metals were off by 17% of the measured changes, within our bar of 50%. HSE06's gap of amorphous InGaZnO₄ is 21% under measured ones, and DD-PBE0's and HISS's are 8 to 9% over."}, "density_g/cm³": 6.06, "sites": "14 in 7 cells, each an O that was chosen at random, apart from its cell's others", "of_which_are_in_a_lower_form_of_their_cell,_to_which_the_defect_led,_and_needn't_be_typical": 3, "of_which_had_their_hops_searched,_and_so_could_settle_lower": 14, "mean_gap_eV": {"r²SCAN": 1.08, "HSE06": 2.19, "DD-PBE0": 2.98, "HISS": 3.1, "HSE06, relaxed": 2.25}, "sites_with_a_form_from_r²SCAN's_search,_by_charge": {"0": 14, "−1": 14, "−2": 14}, "sites_with_both_even_charges,_by_the_stablest_at_the_conduction_edge": {"r²SCAN": {"−2": 14}, "HSE06": {"−2": 14}, "DD-PBE0": {"−2": 14}, "HISS": {"−2": 14}, "HSE06, relaxed": {"−2": 14}}, "the level (0/−2) from the conduction edge, in eV": {"sites": 14, "mean": {"r²SCAN": -0.66, "HSE06": -0.78, "DD-PBE0": -1.12, "HISS": -1.16, "HSE06, relaxed": -0.81}, "standard_deviation": {"r²SCAN": 0.27, "HSE06": 0.26, "DD-PBE0": 0.27, "HISS": 0.27, "HSE06, relaxed": 0.26}, "least": {"r²SCAN": -1.06, "HSE06": -1.17, "DD-PBE0": -1.51, "HISS": -1.58, "HSE06, relaxed": -1.19}, "most": {"r²SCAN": -0.11, "HSE06": -0.27, "DD-PBE0": -0.62, "HISS": -0.68, "HSE06, relaxed": -0.31}}, "the level (0/−1) from the conduction edge, in eV": {"sites": 14, "mean": {"HSE06, relaxed": -0.38}, "standard_deviation": {"HSE06, relaxed": 0.35}, "least": {"HSE06, relaxed": -0.83}, "most": {"HSE06, relaxed": 0.33}}, "the level (−1/−2) from the conduction edge, in eV": {"sites": 13, "mean": {"HSE06, relaxed": -1.21}, "standard_deviation": {"HSE06, relaxed": 0.26}, "least": {"HSE06, relaxed": -1.56}, "most": {"HSE06, relaxed": -0.73}}, "the level (0/−2) over the valence edge, in eV": {"sites": 14, "mean": {"r²SCAN": 0.42, "HSE06": 1.41, "DD-PBE0": 1.86, "HISS": 1.93, "HSE06, relaxed": 1.44}, "standard_deviation": {"r²SCAN": 0.24, "HSE06": 0.23, "DD-PBE0": 0.23, "HISS": 0.24, "HSE06, relaxed": 0.22}, "least": {"r²SCAN": 0.08, "HSE06": 1.07, "DD-PBE0": 1.52, "HISS": 1.57, "HSE06, relaxed": 1.11}, "most": {"r²SCAN": 1.01, "HSE06": 1.95, "DD-PBE0": 2.4, "HISS": 2.45, "HSE06, relaxed": 1.94}}, "the level (0/−1) over the valence edge, in eV": {"sites": 14, "mean": {"HSE06, relaxed": 1.87}, "least": {"HSE06, relaxed": 1.47}, "most": {"HSE06, relaxed": 2.57}}, "the level (−1/−2) over the valence edge, in eV": {"sites": 13, "mean": {"HSE06, relaxed": 1.03}, "standard_deviation": {"HSE06, relaxed": 0.23}, "least": {"HSE06, relaxed": 0.72}, "most": {"HSE06, relaxed": 1.44}}, "the correlation energy U, which is the second electron's level less the first's, in eV": {"sites": 14, "mean": {"HSE06, relaxed": -0.86}, "standard_deviation": {"HSE06, relaxed": 0.34}, "least": {"HSE06, relaxed": -1.43}}, "the formation energy at charge 0, in eV": {"sites": 14, "mean": {"r²SCAN": 0.61, "HSE06": 0.76, "DD-PBE0": 0.74, "HISS": 0.61, "HSE06, relaxed": 0.75}, "standard_deviation": {"r²SCAN": 0.25, "HSE06": 0.25, "DD-PBE0": 0.25, "HISS": 0.26, "HSE06, relaxed": 0.25}, "least": {"r²SCAN": -0.11, "HSE06": 0.03, "DD-PBE0": 0.02, "HISS": -0.15, "HSE06, relaxed": 0.03}, "most": {"r²SCAN": 0.84, "HSE06": 1.0, "DD-PBE0": 0.99, "HISS": 0.88, "HSE06, relaxed": 1.01}}, "the formation energy at charge −1, in eV": {"sites": 13, "mean": {"HSE06, relaxed": 0.39}, "standard_deviation": {"HSE06, relaxed": 0.28}, "least": {"HSE06, relaxed": -0.03}, "most": {"HSE06, relaxed": 0.83}}, "the formation energy at charge −2, in eV": {"sites": 13, "mean": {"r²SCAN": -0.66, "HSE06": -0.76, "DD-PBE0": -1.46, "HISS": -1.67, "HSE06, relaxed": -0.82}, "standard_deviation": {"r²SCAN": 0.35, "HSE06": 0.37, "DD-PBE0": 0.37, "HISS": 0.4, "HSE06, relaxed": 0.37}, "least": {"r²SCAN": -1.31, "HSE06": -1.39, "DD-PBE0": -2.1, "HISS": -2.39, "HSE06, relaxed": -1.47}, "most": {"r²SCAN": -0.11, "HSE06": -0.2, "DD-PBE0": -0.9, "HISS": -1.15, "HSE06, relaxed": -0.25}}}